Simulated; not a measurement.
{"formula": "AgMg2AlTe4", "space_group": "I-42m", "property": "Seebeck coefficient against doping and temperature", "of": {"carriers": "holes"}, "method": {"name": "Boltzmann equation at a constant relaxation time, on r²SCAN's bands with spin–orbit coupling and without rVV10", "program": "The DFT code and BoltzTraP2 26.3.1"}, "notes": ["BoltzTraP2 interpolated the bands from 120 k-points that symmetry leaves distinct, and misses further points near the edges by about 3 meV.", "Each mass is that of one parabolic band with as many holes and the same conductivity or Seebeck coefficient.", "The values without an axis are for grains of all orientations side by side.", "While one sign of carrier conducts, the coefficient depends on how the relaxation time changes with energy, and not on its length. The second set of values has scattering in proportion to the density of states, which in doped crystals missed measurements by more, nearly always falling short, and sometimes had the wrong sign.", "Doping only moves the Fermi level in the static crystal's bands, which is crude at 10²¹ per cm³. Phonon drag and polarons are left out, and whether the crystal can be so doped or so heated isn't calculated.", "The remaining notes are on the crystal's structure and ground state.", "r²SCAN+rVV10 puts Cu's and Ag's filled d levels too high, so such a compound's gap is typically 0.6 to 1.1 eV too narrow, and can close.", "With spin–orbit coupling a gap in r²SCAN+rVV10 is usually too narrow, so it needn't be nearer the real one than the gap without."], "caution": "Some of these results are doubtful; see the notes after them.", "structure": {"cell": {"a": 6.402, "c": 12.414}, "sites": [["Ag", "2a", 0, 0, 0], ["Mg", "4d", 0, 0.5, 0.25], ["Al", "2b", 0, 0, 0.5], ["Te", "8i", 0.2378, 0.2378, 0.3794]], "relaxed_in": "r²SCAN+rVV10", "starting_structure": "a calculated one from the Alexandria database"}, "values": {"net_doping_per_cm3": [1e+18, 1e+19, 1e+20, 1e+21], "seebeck_coefficient_microvolt_per_K": {"300 K": [491, 302, 152, 54], "600 K": [628, 431, 246, 97], "900 K": [694, 497, 303, 129]}, "seebeck_coefficient_with_scattering_by_density_of_states_microvolt_per_K": {"300 K": [381, 194, 69, 9], "600 K": [515, 320, 145, 25], "900 K": [593, 396, 207, 53]}, "seebeck_coefficient_by_axis_microvolt_per_K": {"a": {"300 K": [508, 317, 157, 52], "600 K": [633, 436, 247, 94], "900 K": [695, 497, 302, 127]}, "c": {"300 K": [466, 278, 141, 57], "600 K": [620, 424, 243, 102], "900 K": [694, 496, 304, 133]}}, "conductivity_over_relaxation_time_1e18_per_ohm_m_s": {"300 K": [0.034, 0.33, 3.0, 23], "600 K": [0.027, 0.27, 2.6, 20], "900 K": [0.022, 0.22, 2.1, 16]}, "conductivity_over_relaxation_time_by_axis_1e18_per_ohm_m_s": {"a": {"300 K": [0.031, 0.31, 3.0, 23], "600 K": [0.027, 0.27, 2.6, 20], "900 K": [0.021, 0.21, 2.1, 16]}, "c": {"300 K": [0.041, 0.39, 3.0, 23], "600 K": [0.028, 0.28, 2.6, 20], "900 K": [0.022, 0.22, 2.1, 17]}}, "fermi_level_below_the_valence_band_top_eV": {"300 K": [-0.07, -0.01, 0.07, 0.23], "600 K": [-0.23, -0.11, 0.02, 0.21], "900 K": [-0.42, -0.24, -0.05, 0.17]}, "conductivity_mass_in_electron_masses": {"300 K": [0.83, 0.85, 0.94, 1.2], "600 K": [1.0, 1.0, 1.1, 1.4], "900 K": [1.3, 1.3, 1.3, 1.7]}, "seebeck_mass_in_electron_masses": {"300 K": [0.98, 1.0, 1.3, 1.8], "600 K": [1.4, 1.4, 1.5, 1.7], "900 K": [1.6, 1.6, 1.6, 1.6]}, "highest_power_factor_over_relaxation_time_1e10_W_per_m_K2_s": {"300 K": 8.1, "600 K": 21, "900 K": 30}, "doping_at_that_power_factor_per_cm3": {"300 K": 3e+20, "600 K": 5e+20, "900 K": 6e+20}, "seebeck_coefficient_at_that_power_factor_microvolt_per_K": {"300 K": 95, "600 K": 142, "900 K": 170}, "with_a_coefficient_of_at_least_100_microvolt_per_K": {"highest_power_factor_over_relaxation_time_1e10_W_per_m_K2_s": {"300 K": 8.1}, "doping_at_that_power_factor_per_cm3": {"300 K": 3e+20}, "seebeck_coefficient_at_that_power_factor_microvolt_per_K": {"300 K": 101}}, "gap_of_these_bands_eV": 2.17}, "ground_state": {"method": "r²SCAN+rVV10", "program": "dft", "energy_above_hull_meV_per_atom": 6, "magnetic_order": "none"}, "notes_on_the_results": {"notes": ["The bands have a gap of 2.17 eV, against a gap of 2.35 eV without spin–orbit coupling.", "Within 0.3 eV of their top, the valence bands have maxima at Γ (one valley) and at Γ (one valley, 0.08 eV lower).", "The highest power factor is sought among the dopings of 10¹⁷ to 10²¹ per cm³ that give the coefficient the carriers' own sign, and leave the Fermi level within 0.5 eV of the gap. At 300 K its coefficient is under 100 μV/K in size, so the carriers' own conduction of heat would leave a poor thermoelectric."], "on_the_method": {"known_error": "In our only tests with gaps over 1 eV in r²SCAN, on three oxides and TiCoSb, whose gaps reach 2.2 eV, it fell short of all 14 measured coefficients, typically by a third."}}, "run_times": {"this_property": ["r²SCAN single point, 2 runs (8 atoms): 10 s (36 k-points) and 26 s (147 k-points) on 4 vCPUs.", "r²SCAN single point with band energies, 2 runs (8 atoms, 36 k-points): 8 s (bands at 3 k-points) and 17 s (bands at 39 k-points) on 4 vCPUs (Intel Xeon 6975P-C).", "r²SCAN+SOC single point with band energies, 3 runs (8 atoms, 36 k-points): from 14 s (bands at 20 k-points) to 38 s (bands at 84 k-points) on 16 vCPUs (AMD EPYC), summing to 73 s.", "r²SCAN+SOC single point with band energies (8 atoms, 36 k-points, bands at 7 k-points): 28 s on 4 vCPUs (AMD EPYC).", "BoltzTraP2, band interpolation and Boltzmann transport (8 atoms, 16 bands, 120 irreducible k-points): 7 s on 4 vCPUs (AMD EPYC).", "BoltzTraP2, band interpolation and search for valleys (8 atoms, 16 bands, 120 irreducible k-points): 7 s on 4 vCPUs (AMD EPYC).", "Together these used 26 vCPU-minutes."]}}